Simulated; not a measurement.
{"formula": "C6H10N4O", "space_group": "P-1", "property": "effective masses", "method": {"name": "r²SCAN+rVV10 without spin–orbit coupling or phonons, as the bare bands' conductivity masses, averaged over each edge's carriers at 300 K", "program": "The DFT code and BoltzTraP2 26.3.1"}, "notes": ["A carrier's mass is the harmonic mean over directions.", "The distance to the next band is the least at one k-point, among the states within 0.1 eV of the edge.", "Values are capped at 50 mₑ. A heavier mass is only rough, and the interpolation's noise can make it far too light.", "Coordinates of k are in the reciprocal axes of the conventional cell.", "The remaining notes are on the crystal's structure and ground state.", "In a crystal of molecules, the gap in r²SCAN+rVV10 was typically 35 to 45% narrower than by G₀W₀ in our tests."], "caution": "Some of these results are doubtful; see the notes after them.", "structure": {"cell": {"a": 7.135, "b": 8.011, "c": 8.44, "alpha": 71.11, "beta": 64.8, "gamma": 75.89}, "sites": [["C", "2i", 0.0408, 0.1855, 0.1087], ["C", "2i", 0.0589, 0.3149, 0.1856], ["C", "2i", 0.1025, 0.5508, 0.762], ["C", "2i", 0.2518, 0.3125, 0.1918], ["C", "2i", 0.2997, 0.6899, 0.2843], ["C", "2i", 0.3982, 0.8766, 0.4136], ["H", "2i", 0.1536, 0.9083, 0.9534], ["H", "2i", 0.1333, 0.7292, 0.3507], ["H", "2i", 0.2715, 0.7321, 0.8528], ["H", "2i", 0.2343, 0.9107, 0.493], ["H", "2i", 0.3316, 0.6637, 0.1561], ["H", "2i", 0.3537, 0.5731, 0.3708], ["H", "2i", 0.3538, 0.9496, 0.1704], ["H", "2i", 0.4305, 0.1907, 0.8281], ["H", "2i", 0.4646, 0.7589, 0.4904], ["H", "2i", 0.4831, 0.9887, 0.3733], ["O", "2i", 0.197, 0.0747, 0.049], ["N", "2i", 0.142, 0.8174, 0.8978], ["N", "2i", 0.2403, 0.4406, 0.7194], ["N", "2i", 0.4139, 0.3059, 0.1972], ["N", "2i", 0.4141, 0.8383, 0.2479]], "relaxed_in": "r²SCAN+rVV10", "starting_structure": "a measured one from the Crystallography Open Database"}, "values": {"electron_mass_mₑ": 8.9, "electron_masses_by_direction_mₑ": {"at 28° from the normal to the bc plane": 4.6, "at 13° from [011]": 12, "at 21° from the normal to the ab plane": 30}, "electron_density_of_states_mass_mₑ": 9.2, "effective_density_of_conduction_states_at_300_K_per_cm3": 7e+20, "conduction_bottom_at": "near k = (0.39, 0.6, 0.32)", "distance_to_the_next_conduction_band_eV": 0.0, "hole_mass_mₑ": 7.3, "hole_masses_by_direction_mₑ": {"at 16° from a": 3.1, "at 20° from the normal to the ac plane": 11, "at 3° from the normal to the ab plane": "over 50"}, "hole_density_of_states_mass_mₑ": 8.0, "effective_density_of_valence_states_at_300_K_per_cm3": 5.6e+20, "valence_top_at": "zone-boundary point k = (0.5, 0, 0.5)", "distance_to_the_next_valence_band_eV": 0.09}, "ground_state": {"method": "r²SCAN+rVV10", "program": "dft", "energy_above_hull_meV_per_atom": 190, "magnetic_order": "none"}, "notes_on_the_results": {"notes": ["Holes, whose edge lies at the zone-boundary point k = (0.5, 0, 0.5): 3.15 mₑ at 16° from a, 11.1 at 20° from the normal to the ac plane and 160 at 3° from the normal to the ab plane, with a harmonic mean of 7.25. Their density-of-states mass, with all bands and valleys, is 7.96 mₑ. At the edge's own wavevector, the next band lies 0.25 eV lower. Among the states within 0.1 eV of the edge, that vertical distance falls to about 0.09 eV.", "A check of the slopes at some points suggests that the interpolation makes the electrons about 8% too heavy.", "The remaining notes are on the crystal's structure and ground state.", "Its volume ends 6% smaller than in the measured structure from which it began. The calculation leaves out thermal and zero-point expansion."], "on_the_method": {"known_error": "We have no test on crystals of molecules or on bands as narrow as its electrons' and holes', whose masses depend strongly on the functional, and whose real carriers often hop as small polarons."}}, "run_times": {"this_property": ["r²SCAN+rVV10 single point with band energies, 6 runs (42 atoms, 36 k-points): from 9 s (bands at 1 k-point) to 24 s (bands at 320 k-points) on 16 vCPUs (AMD EPYC), summing to 97 s.", "BoltzTraP2, band interpolation and Boltzmann transport (42 atoms, 6 bands, 425 irreducible k-points): 5 s on 4 vCPUs (Intel Xeon).", "Together these used 26 vCPU-minutes."]}}